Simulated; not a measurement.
{"formula": "ZnIn4", "space_group": "I4/m", "property": "optical response and colour of a metal", "method": {"name": "r²SCAN", "program": "dft", "known_error": "In our tests on 21 metals, its reflectance near 633 nm missed the measured one by 4 percentage points in the median, but by 19 to 28 in copper, TiN and AuAl₂, and in an earlier test by 38 in VN."}, "notes": ["The spectrum is that of independent particles, without local fields or spin–orbit coupling. The free electrons' damping isn't calculated, but taken as 0.1 eV. The transitions between bands are smeared by 0.1 eV, and their lifetimes, which would smooth peaks and dips, are left out.", "A reflectance is a flat surface's at normal incidence, and the colour is that of its mirror reflection in daylight. They and ε are means over polarisations. The film is free-standing and has that mean ε, and the sunlight is AM1.5G. The sphere is far smaller than the wavelength, and a value for a range is a mean over photon energy.", "The lowest plasmon is taken as the first energy at which ε₁ rises through zero with an ε₂ under 2, or under 5 if that zero is sharp. The strongest peak of energy loss can lie far higher. Over 8 eV ε₁ often grazes zero, so the plasmon can be many eV wide, and another zero could have counted. Its energy hasn't been tested against measurement."], "values": {"unscreened_plasma_energy_of_free_electrons_eV": 10.42, "least_unscreened_plasma_energy_over_polarisations_eV": 10.14, "polarisation_of_plasmon_and_onset": "none, as they are those of the mean ε", "lowest_plasmon_eV": 11.14, "interband_onset_eV": null, "reflectance_percent": {"450 nm": 92, "550 nm": 92, "633 nm": 91, "650 nm": 91}, "permittivity_at_633_nm": {"ε1": -45, "ε2": 15}, "interband_ε2": {"0.5 eV": 91, "0.75 eV": 39, "1 eV": 31, "1.25 eV": 41, "1.5 eV": 32, "2 eV": 12, "3 eV": 3.5, "5 eV": 0.74}, "plasmonic_quality_−ε1/ε2_at_633_nm": 3.1, "colour_CIELAB": {"L*": 97, "a*": 0, "b*": 0, "C*": 0}, "sunlight_absorbed_by_an_opaque_piece_percent": 9, "daylight_through_a_10_nm_film_percent": 14, "width_of_hyperbolic_range_eV": 0.0, "absorption_of_a_small_sphere_in_water_um2_per_um3": {"400 to 700 nm": 2.9, "700 to 1350 nm": 0.94}, "mean_interband_ε2_from_800_to_2500_nm": 41}, "structure": {"cell": {"a": 7.384, "c": 4.396}, "sites": [["Zn", "2a", 0, 0, 0], ["In", "8h", 0.21, 0.4038, 0]], "relaxed_in": "r²SCAN", "starting_structure": "a calculated one from the Alexandria database"}, "ground_state": {"method": "r²SCAN", "program": "dft", "energy_above_hull_meV_per_atom": 83, "magnetic_order": "none"}, "notes_on_the_results": {"notes": ["The free electrons' plasma energy is 10.42 eV (10.6 across c and 10.1 along c). With the transitions between bands, the lowest plasmon lies at 11.14 eV, where the mean ε₁ rises through zero and ε₂, with the free electrons' part, is 0.15.", "Up to 8 eV, the mean ε₂ of the transitions between bands has a local peak of 42 at 1.3 eV. It is already over 1 at 0.3 eV, the lowest energy that is looked at, so no onset is given. But it falls under 1 higher up. Counting only energies below 5 eV, it stays there longest from 4.56 eV, and that stretch lasts up to 19 eV, as far as is looked. A clear window, in which it stays under 1 just above the plasmon, is looked for only where the plasmon lies under 5 eV.", "At 633 nm, depending on the polarisation, it reflects 92% across c and 90% along c, a contrast of 3 points by the unrounded values.", "The absorption of a small sphere of it in water has no strong, clear peak between 0.5 and 5 eV, but rises to 62 μm² per μm³ by 5 eV. The sphere's plasmon needs ε₁ near −3.5 and a small ε₂.", "The remaining notes are on the crystal's structure and ground state.", "Another structure of this formula, one from Alexandria in space group Fmmm, lies 21 meV per atom below the crystal."]}, "run_times": {"this_property": ["r²SCAN single point with independent-particle optics (5 atoms, 500 k-points, 250-point k-mesh for the optics, 68 bands, k·p interpolation between the k-points): 75 s on 4 vCPUs (Intel Xeon)."]}}